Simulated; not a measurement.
{"formula": "Er4Pt9Al24", "space_group": "P-1", "property": "relaxed structure and formation energy", "method": {"name": "r²SCAN", "program": "our DFT code", "known_error": "On compounds of trivalent lanthanides with 4f in the core in our tests, it missed measured volumes by 1.5% and five formation enthalpies by 0.1 eV per atom on average. Its competing phases and elements may have used any of our builds. Put on one zero, their energies agreed within 0.13 meV per atom in nine of ten, but about one magnetic run in fifty ended in another state."}, "notes": ["A learned potential took the relaxation's first steps, and DFT finished it. No distortion of lower symmetry was looked for, except any that an order of spins or orbitals brings, so the crystal may be unstable against one.", "The values with spin–orbit coupling rest on a further run, with no atom moved. All the others leave it out. In our tests on six compounds, our DFT code and VASP differed by 0.01 eV per atom on average in the coupling's effect on the formation energy. The coupling's change in the states at the Fermi level is from a coarse mesh of k-points, which in our tests left it up to 0.06 per eV per atom off.", "The hull is built from a list of measured and predicted phases of these elements, in the same method. Most of those were relaxed by a learned potential and then loosely by DFT, which in a few left the potential's cell as it was.", "The states at the Fermi level are averaged over about 0.1 eV.", "A label such as Er1 counts that element's sites, in the structure's order.", "Our list of phases has no other structure of this formula, so none was compared.", "Er is calculated as trivalent, with its 4f electrons held in the core, so their moment and levels are left out. Its PAW file is pslibrary's, regenerated with an added f projector that was set by agreement with VASP.", "Holding 4f in the core leaves false steps in formation energy from one lanthanide to the next. The energy above the hull mostly cancels these steps. A frozen 4f shell overstates the lanthanides' contraction.", "Its values with spin–orbit coupling are our DFT code's without it, plus the changes that VASP finds in r²SCAN, since our DFT code can't add it with our PAW files that hold 4f electrons in the core."], "values": {"formation_energy_eV_per_atom": -0.988, "energy_above_hull_meV_per_atom": 0, "band_gap_eV": 0.0, "states_at_fermi_level_per_eV_per_atom": 0.19, "unenhanced_sommerfeld_coefficient_mJ_per_K2_per_mol_of_atoms": 0.44, "density_g_per_cm3": 8.21, "volume_Å3_per_atom": 16.79, "magnetic_order_without_4f_moments": "none", "formation_energy_with_spin_orbit_eV_per_atom": -0.97, "band_gap_with_spin_orbit_eV": 0.0, "states_at_fermi_level_with_spin_orbit_per_eV_per_atom": 0.17, "dimensions_of_bonding": 3, "is_polar": false, "nearest_neighbours_Å": {"Pt–Al": 2.49, "Er–Al": 3.05}, "neighbours": {"Er1 and Er2": "11 Al at 3.05 to 3.19 Å and 3 Pt at 3.26 to 3.30 Å", "Pt1 and Pt4": "8 Al at 2.53 to 2.62 Å", "Pt2, Pt3 and Pt5": "8 Al at 2.49 to 2.74 Å and 2 Er at 3.26 to 3.30 Å", "Al1 and Al8": "3 Pt at 2.53 to 2.60 Å, 5 Al at 2.74 to 2.87 Å and 3 Er at 3.05 to 3.18 Å", "Al2 and Al6": "4 Pt at 2.54 to 2.67 Å, 6 Al at 2.89 to 2.93 Å and 1 Er at 3.19 Å", "Al3, Al9 and Al11": "3 Pt at 2.51 to 2.54 Å, 5 Al at 2.82 to 2.91 Å and 2 Er at 3.06 to 3.08 Å", "Al4, Al10 and Al12": "2 Pt at 2.49 to 2.56 Å, 6 Al at 2.66 to 2.85 Å and 2 Er at 3.07 to 3.11 Å", "Al5": "3 Pt (1 at 2.56 and 2 at 2.62 Å), 5 Al (1 at 2.78, 2 at 2.79 and 2 at 2.81 Å) and 2 Er at 3.10 Å", "Al7": "4 Pt (1 at 2.55 and 3 at 2.74 Å) and 6 Al (3 at 2.82, 2 at 2.93 and 1 at 2.95 Å)"}, "lowest_mixture_of_other_formulas": [{"formula": "ErPt3Al9", "space_group": "R32", "share_of_atoms": 0.747, "formation_energy_eV_per_atom": -0.882, "structure_is_by_analogy": true}, {"formula": "ErPtAl2", "space_group": "Cmcm", "share_of_atoms": 0.162, "formation_energy_eV_per_atom": -1.089, "structure_is_by_analogy": true}, {"formula": "ErPt3Al5", "space_group": "Pnma", "share_of_atoms": 0.091, "formation_energy_eV_per_atom": -1.096}], "energy_above_that_mixture_meV_per_atom": -53}, "structure": {"cell": {"a": 7.473, "b": 7.475, "c": 13.064, "alpha": 79.07, "beta": 84.54, "gamma": 60.12}, "sites": [["Er", "2i", 0.0013, 0.7324, 0.8078], ["Er", "2i", 0.3319, 0.0624, 0.8077], ["Pt", "1a", 0, 0, 0], ["Pt", "2i", 0.0086, 0.1117, 0.6391], ["Pt", "2i", 0.3248, 0.454, 0.6379], ["Pt", "2i", 0.3282, 0.3283, 0.9999], ["Pt", "2i", 0.3332, 0.2044, 0.3609], ["Al", "2i", 0.0006, 0.352, 0.9447], ["Al", "2i", 0.0006, 0.1859, 0.441], ["Al", "2i", 0.0066, 0.5564, 0.3285], ["Al", "2i", 0.1306, 0.8081, 0.1844], ["Al", "2i", 0.3324, 0.6829, 0.9537], ["Al", "2i", 0.3334, 0.1468, 0.559], ["Al", "2i", 0.3323, 0.5209, 0.4388], ["Al", "2i", 0.3337, 0.9822, 0.0553], ["Al", "2i", 0.3345, 0.8829, 0.3287], ["Al", "2i", 0.336, 0.3979, 0.1831], ["Al", "2i", 0.3402, 0.7695, 0.6699], ["Al", "2i", 0.4582, 0.397, 0.8165]], "relaxed_in": "r²SCAN", "before_relaxation": {"source": "a calculated one from the Materials Project", "space_group": "P-1", "cell": {"a": 7.469, "b": 7.472, "c": 13.057, "alpha": 79.07, "beta": 84.54, "gamma": 60.12}, "sites": [["Er", "2i", 0.0011, 0.7327, 0.8078], ["Er", "2i", 0.3318, 0.0624, 0.8078], ["Pt", "1a", 0, 0, 0], ["Pt", "2i", 0.0083, 0.112, 0.6391], ["Pt", "2i", 0.3249, 0.4542, 0.6377], ["Pt", "2i", 0.3283, 0.3283, 0.9999], ["Pt", "2i", 0.3334, 0.2044, 0.3609], ["Al", "2i", 0.0005, 0.3521, 0.9447], ["Al", "2i", 0.0006, 0.1859, 0.441], ["Al", "2i", 0.0065, 0.5563, 0.3285], ["Al", "2i", 0.1309, 0.8078, 0.1844], ["Al", "2i", 0.3325, 0.6828, 0.9536], ["Al", "2i", 0.3333, 0.1469, 0.559], ["Al", "2i", 0.3325, 0.5208, 0.4386], ["Al", "2i", 0.3337, 0.9821, 0.0552], ["Al", "2i", 0.3346, 0.8828, 0.3288], ["Al", "2i", 0.3361, 0.3979, 0.1831], ["Al", "2i", 0.3399, 0.7698, 0.6699], ["Al", "2i", 0.4581, 0.397, 0.8164]]}}, "notes_on_the_results": {"notes": ["The formation energy is relative to hcp Er (taken without spin, though weak 5d moments would lower that metal by about 20 meV per atom in r²SCAN with 4f frozen), fcc Pt and fcc Al.", "The relaxed crystal is itself among the listed phases, one from the Materials Project, and the Materials Project or the COD lists a sample in its space group.", "No lower state came from starting with parallel spins."]}, "run_times": {"relaxation_and_ground_state": ["The learned potential PET-OMat, first guess at the structure, which DFT may not use (37 atoms): 10 s on 4 vCPUs (AMD EPYC).", "Our DFT code, r²SCAN single point, 5 runs (37 atoms): from 15 s (18 k-points, spin-polarised) to 62 s (168 k-points) on 16 vCPUs (AMD EPYC), summing to 2.9 min.", "Our DFT code, r²SCAN relaxation (37 atoms, 75 k-points, 5 steps): 53 s on 16 vCPUs (AMD EPYC).", "Our DFT code, r²SCAN single point with band energies (37 atoms, 108 k-points, bands at 266 k-points): 71 s on 16 vCPUs (AMD EPYC)."]}}